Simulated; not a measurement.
{"formula": "Sc8InS4", "space_group": "I4/m", "property": "electron–phonon coupling and superconductivity", "method": {"name": "Harmonic phonons and their coupling to the electrons by linear response in r²SCAN, without spin–orbit coupling, and then the isotropic Eliashberg equations, with an assumed μ* of 0.13, the conventional value (arXiv:cond-mat/9604124), which we take at the phonons' root mean square energy", "program": "dft", "known_error": "In our tests on 39 superconductors it gave 0.3 to 5.5 times the measured transition temperature, and typically 1.3 times, on 20 its λ was typically 1.5 times the value inferred from experiment, and a few metals that hardly superconduct, or don't, got transitions of up to 12 K."}, "notes": ["The mesh of phonons stands for a supercell 12 Å wide. The electrons' smearing of 0.4 eV, with which the phonons were calculated, can hide a weak charge-density wave. For the sums over the Fermi surface, the phonons and their coupling were interpolated onto a much denser mesh.", "A transition temperature of zero means that none was found down to 0.1 K."], "caution": "Some of these results are doubtful; see the notes after them.", "structure": {"cell": {"a": 12.185, "c": 3.622}, "sites": [["Sc", "8h", 0.0453, 0.3461, 0], ["Sc", "8h", 0.3321, 0.3699, 0], ["In", "2a", 0, 0, 0], ["S", "8h", 0.1561, 0.6876, 0]], "relaxed_in": "r²SCAN", "starting_structure": "a calculated one from the Alexandria database"}, "values": {"electron_phonon_coupling_lambda": 0.17, "lambda_by_the_element_that_moves": {"Sc": 0.11, "In": 0.02, "S": 0.03}, "three_lowest_branches_share_of_lambda_percent": 13, "most_strongly_coupled_share_of_the_zone_that_gives_half_of_lambda_percent": 43, "superconducting_temperature_K": 0.0, "superconducting_temperature_at_other_mu_star_K": {"0.10": 0, "0.16": 0}, "superconducting_temperature_anisotropic_K": 0.0, "sommerfeld_coefficient_with_phonon_enhancement_mJ_per_K2_per_mol_of_formula_units": 12, "states_of_both_spins_at_fermi_level_per_eV_per_atom": 0.33, "plasma_energy_eV": 2.0, "root_mean_square_fermi_speed_1e6_m_per_s": 0.31, "coupling_weighted_logarithmic_mean_phonon_energy_meV": 17, "coupling_weighted_root_mean_square_phonon_energy_meV": 22, "lambda_times_mean_square_phonon_energy_meV2": 81, "phonon_energy_below_which_half_of_lambda_lies_meV": 17, "highest_phonon_energy_meV": 50}, "ground_state": {"method": "r²SCAN", "program": "dft", "energy_above_hull_meV_per_atom": 81, "magnetic_order": "none"}, "notes_on_the_results": {"notes": ["The density of states is averaged over much less than 0.1 eV, and a mean over that range differs from it.", "With an eighth of the points on the mesh for the Fermi surface, λ comes out within 1%. The full mesh's density of states is within 3% of the converged one. The phonons' own mesh wasn't refined. The phonons were calculated directly at none of the wavevectors that would double the primitive cell, so an instability there could be missed."]}, "run_times": {"this_property": ["r²SCAN single point, 2 runs (13 atoms): 12 s (40 k-points) and 20 s (324 k-points) on 4 vCPUs (Intel Xeon).", "r²SCAN relaxation (13 atoms, 135 k-points, 2 steps): 12 s on 4 vCPUs (Intel Xeon 6975P-C).", "r²SCAN DFPT electron–phonon coupling with its ground state, Boltzmann resistivity and Eliashberg equations (13 atoms, 135 k-points, 5-point q-mesh, 2,560-point fine k- and q-mesh): 48 min on 60 vCPUs (AMD EPYC).", "Together these used 48 vCPU-hours."]}}